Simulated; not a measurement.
{"formula": "BaV2O5(SeO3)", "space_group": "Pnma", "property": "the gap in a hybrid that is tuned to an exact condition in this crystal", "method": {"name": "an optimally tuned hybrid, starting from the crystal as relaxed in r²SCAN", "program": "Our DFT code; Quantum ESPRESSO 7.5 and the patched development version 8.0dev_s227 for the tuning; Wannier90 4.0.3", "run_in": "an optimally tuned hybrid with spin–orbit coupling", "in_general": "It is a PBE-based variant of Wing et al.'s hybrid (arXiv:2012.03278). Exact exchange has a share 1/ε∞ at long range. At short range it is tuned until removing an electron from a valence Wannier function costs its level's depth. Elements beyond Ni bring spin–orbit coupling. On 16 simple solids' measured cells, ours missed measured gaps by 0.13 eV on average, 0.4 at worst, allowing for omitted zero-point motion. Quantum ESPRESSO gives the energies, Wannier90 the function, pydefect the images' term and our DFT code the bands. Our own scripts find the share and the function's level and spread, and take spin–orbit coupling and off-mesh edges from a simpler hybrid.", "caveats": ["With r²SCAN's permittivity in place of a hybrid's, this version's gaps lay 0.1 eV under the published method's on average in 16 solids, and 0.3 eV under at most."]}, "notes": ["The crystal as relaxed in r²SCAN was calculated, with no atom moved, in a hybrid based on PBE whose share of exact exchange changes smoothly with the distance between electrons, from one value to another, and is half-way at 1.3 Å. That distance, set by a range parameter of 0.2 per bohr, is held fixed. Quantum ESPRESSO and Wannier90 tuned the share, and our DFT code gave the bands.", "The share at short range was tuned on a Wannier function of the topmost isolated valence bands (24 per formula unit), the one whose mean level was highest in a first trial. Its centre is at O, and its spread is 0.99 Å²."], "structure": {"cell": {"a": 14.051, "b": 5.366, "c": 9.02}, "sites": [["Ba", "4c", 0.0784, 0.25, 0.199], ["V", "4c", 0.2868, 0.25, 0.4404], ["V", "4c", 0.3391, 0.25, 0.0313], ["Se", "4c", 0.1021, 0.25, 0.7798], ["O", "4c", 0.2754, 0.25, 0.1878], ["O", "4c", 0.3043, 0.25, 0.614], ["O", "4c", 0.451, 0.25, 0.079], ["O", "4c", 0.4851, 0.25, 0.7373], ["O", "8d", 0.112, 0.0041, 0.9061], ["O", "8d", 0.1932, 0.0133, 0.4226]], "relaxed_in": "r²SCAN", "starting_structure": "a measured one from the Crystallography Open Database"}, "values": {"band_gap_by_the_optimally_tuned_hybrid_in_eV": 4.07, "excess_of_the_least_direct_gap_over_the_band_gap_by_the_optimally_tuned_hybrid_in_eV": 0.07, "tuned_share_of_exact_exchange_at_short_range_in_%": 28.2, "spread_of_the_Wannier_function_that_it's_tuned_on_in_Å²": 0.99}, "notes_on_the_results": {"notes": ["At long range the share is 23.6%, the inverse of the electronic permittivity, which by perturbation theory in r²SCAN is 4.23, the mean of the principal values 3.68, 4.00 and 5.01.", "In exact theory, taking an electron out of the highest filled level costs just that level's depth. A solid's bands are too spread out to show whether a hybrid obeys this, so it is asked of the function. In a cell of 96 atoms, with 0.42 eV added for the hole's periodic images, taking the electron out cost 0.14 eV more than the depth at a share of 25%, and 0.03 eV less than the depth at a share of 29%. A straight line through those gives the tuned share, 28.2%. An error of a tenth in the images' term would move that by 0.9 points.", "Band gap in the tuned hybrid, with spin–orbit coupling: 4.07 eV, indirect, from the zone-boundary point k = (0, 0.5, 0.5) to Γ. The least direct gap is 4.14 eV, at Γ. Without the coupling the band gap is the same. The change that the coupling makes was found on a coarser k-mesh. Here k is in the reciprocal axes of the conventional cell."]}, "run_times": {"this_calculation": ["Our DFT code, r²SCAN DFPT permittivity and Born charges with their ground state (48 atoms, 30 k-points, further k-points of its own for the field's response): 81 s on 16 vCPUs (Intel Xeon).", "pydefect, image-charge correction: 2 s on 4 vCPUs (Intel Xeon).", "Our DFT code, PBE-based global hybrid single point with band energies (48 atoms, 20 k-points, bands at 6 k-points): 5.9 min on 32 vCPUs (AMD EPYC).", "Our DFT code, PBE-based global hybrid single point with band energies (48 atoms, 6 k-points, bands at 6 k-points): 4.2 min on 16 vCPUs (AMD EPYC).", "Our DFT code, range-separated hybrid single point (48 atoms, 20 k-points): 3.7 min on 32 vCPUs (AMD EPYC).", "Our DFT code, range-separated hybrid single point (48 atoms, 6 k-points): 2.2 min on 16 vCPUs (AMD EPYC).", "Our DFT code, r²SCAN+SOC single point with band energies (48 atoms, 12 k-points, with a search for the band edges over many further k-points): 48 s on 16 vCPUs (Intel Xeon).", "Our DFT code, PBE-based global hybrid+SOC single point with band energies (48 atoms, 6 k-points, bands at 1 k-point): 20 min on 32 vCPUs (AMD EPYC)."]}}